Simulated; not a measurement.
{"formula": "LiBa3N", "space_group": "P6_3/mmc", "property": "magnetic moments under pressure", "method": {"name": "r²SCAN+rVV10, from cells of slightly less and more volume with the shape and atoms relaxed, at 0 K", "program": "dft", "known_error": "In our tests of r²SCAN on three strongly magnetic metals, the net moment's fall with pressure was within 12% of the measured one in two of them, but three times too small in YFe₂, and in 29 crystals whose d ln m/d ln V was 1 or more, another meta-GGA found no magnetic order in half, and typically differed by a factor of two in the rest."}, "caution": "Some of these results are doubtful; see the notes after them.", "structure": {"cell": {"a": 8.215, "c": 6.851}, "sites": [["Li", "2c", "1/3", "2/3", 0.25], ["Ba", "6h", 0.8531, 0.7062, 0.25], ["N", "2a", 0, 0, 0]], "relaxed_in": "r²SCAN+rVV10", "starting_structure": "a calculated one from the Materials Project"}, "values": {"log_moment_slope_with_log_volume": null, "hydrostatic_bulk_modulus_GPa": 13.0}, "ground_state": {"method": "r²SCAN+rVV10", "program": "dft", "energy_above_hull_meV_per_atom": 0, "magnetic_order": "ferromagnetic", "kind_of_order_is_decided_in_this_method": false}, "notes_on_the_results": {"notes": ["With 2% less and more volume (steps of 0.02 in ln V), and the shape and atoms relaxed, in the same magnetic order, the pressure changes by +0.27 and −0.25 GPa, which is a bulk modulus of 13.0 GPa. Each 1% of volume changes a by 0.38% and c by 0.24%.", "The integral of the spin density's size, which is 0.18 μB per atom, changes by +0.69% when squeezed and by −2.52% when stretched. Those make no single slope, as where the spin state changes. The squeezed side alone gives a d ln m/d ln V of −0.35 and the stretched side −1.26, and neither counts as a result.", "In this method a strain lowers the structure's energy, so it is mechanically unstable, and these results are for it with its symmetry kept.", "The remaining notes are on the crystal's structure and ground state.", "The magnetic order is undecided, since a rougher run with opposed spins, which are slight within the atomic spheres, ended near or below parallel spins and wasn't followed up. DFT often gives a metal weak moments that the real one lacks, so this one's may not be real."]}, "run_times": {"this_property": ["r²SCAN+rVV10 relaxation in a fixed cell, 5 runs (10 atoms, 288 k-points, spin-polarised): from 26 s (2 steps) to 49 s (3 steps) on 16 vCPUs (AMD EPYC), summing to 3.0 min."]}}